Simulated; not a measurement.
{"formula": "In3SbS6", "space_group": "P2_1/m", "property": "refractive index and optical absorption", "method": {"name": "r²SCAN+rVV10 by independent particles, moved to HSE06's gap, without excitons, local fields, phonons or spin–orbit coupling", "program": "dft", "known_error": "In our tests on 54 crystals with direct gaps over 1.2 eV, it missed the refractive index measured below the gap by 3% on average, while Abbe numbers were about a quarter too high, and absorption near the edge was often only half the measured."}, "notes": ["If p, d or f levels of Sb form a band edge, spin–orbit coupling mixes them, which can brighten a weak or forbidden transition, though not one that parity forbids, and can shrink the spread between polarisations.", "The onsets share the error of HSE06's gap. In our tests on 150 semiconductors to which it gave 1 to 4 eV, HSE06 missed the measured gap by 0.3 eV on average, and was up to about 1 eV too narrow in ionic ones.", "Coordinates of k are in the reciprocal axes of the conventional cell.", "The remaining notes are on the crystal's structure and ground state.", "The gap in r²SCAN+rVV10 is typically 20 to 30% too narrow, by our tests."], "caution": "The crystal's structure or ground state is in some doubt; see the notes after the results.", "values": {"refractive_index_at_long_wavelengths": 2.92, "electronic_permittivity": 8.53, "refractive_index_at_589_nm": 3.32, "refractive_index_at_589_nm_by_polarisation": {"at 33° from c": 3.17, "at 57° from a": 3.31, "along b": 3.48}, "birefringence_at_long_wavelengths": 0.213, "birefringence_at_589_nm": 0.316, "abbe_number": null, "onset_of_direct_absorption_at_1_per_μm_eV": 2.43, "onset_above_band_gap_eV": 0.15, "onset_of_direct_absorption_at_10_per_μm_eV": 2.67, "direct_absorption_at_589_nm_per_μm": 0, "efficiency_of_an_ideal_solar_cell_0.5_μm_thick_by_direct_absorption_percent": 13.2}, "structure": {"cell": {"a": 12.274, "b": 3.861, "c": 10.661, "beta": 114.55}, "sites": [["In", "2e", 0.0306, 0.25, 0.152], ["In", "2e", 0.3671, 0.25, 0.8963], ["In", "2e", 0.788, 0.25, 0.5088], ["Sb", "2e", 0.4086, 0.25, 0.3196], ["S", "2e", 0.0656, 0.25, 0.4003], ["S", "2e", 0.1086, 0.25, 0.9591], ["S", "2e", 0.4107, 0.25, 0.557], ["S", "2e", 0.5815, 0.25, 0.9187], ["S", "2e", 0.7469, 0.25, 0.2608], ["S", "2e", 0.7554, 0.25, 0.7298]], "relaxed_in": "r²SCAN+rVV10", "starting_structure": "a calculated one from the Alexandria database"}, "ground_state": {"method": "r²SCAN+rVV10", "program": "dft", "energy_above_hull_meV_per_atom": 32, "magnetic_order": "none"}, "notes_on_the_results": {"notes": ["Every transition is moved up by 0.44 eV, which makes the least direct gap 2.31 eV, as in HSE06. The band gap in HSE06 is 2.28 eV, and without phonons nothing is absorbed between the two.", "The transition across r²SCAN+rVV10's least direct gap, at a point near k = (0.01, 0, −0.24), is weak: its Kane energy 2|p|²/m is 0.12 eV, as a mean over polarisations. The first transition at that point whose mean Kane energy is 1 eV or more lies 0.41 eV higher.", "Some polarisation reaches 1 per μm at 2.40 eV, and at 2.54 eV all of them do, a spread of 0.14 eV. The first polarisation lies nearly perpendicular to the bc plane and the last perpendicular to the ab plane, 59° apart.", "Up to 9 eV, the mean ε₂, smoothed, has a peak of 13 at 5.0 eV.", "The mean index rises by 0.6342 from 656 to 486 nm, for an Abbe number of 3.7, which doesn't count, since the crystal absorbs at or near those wavelengths.", "Sunlight (AM1.5G) offers 9.3 mA/cm² above the band gap of 2.28 eV, of which a film 500 nm thick on a mirror, with no reflection at its front, absorbs 7.3. With only the radiative loss of a perfect absorber with that gap, a film's efficiency would be 13.2%.", "The remaining notes are on the crystal's structure and ground state.", "The crystal's relaxation moved far from the starting structure.", "The crystal's strongest bonds, judged by their lengths, formed layers before its relaxation, and now form a three-dimensional network."]}, "run_times": {"this_property": ["HSE06 single point with band energies (20 atoms, 18 k-points, bands at 9 k-points): 39 s on 16 vCPUs (AMD EPYC).", "r²SCAN+rVV10 single point with independent-particle optics, 2 runs (20 atoms, 40 k-points): 19 s (1 k-point for the optics, 34 empty bands) and 4.0 min (86 empty bands) on 16 vCPUs (AMD EPYC).", "Together these used 79 vCPU-minutes."]}}